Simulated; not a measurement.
{"formula": "Mn3SnGe2", "space_group": "P6/mmm", "property": "magnetic moments under pressure", "method": {"name": "r²SCAN, from cells of slightly less and more volume with the shape and atoms relaxed, at 0 K", "program": "dft", "known_error": "In our tests of r²SCAN on three strongly magnetic metals, the net moment's fall with pressure was within 12% of the measured one in two of them, but three times too small in YFe₂, and in 29 crystals whose d ln m/d ln V was 1 or more, another meta-GGA found no magnetic order in half, and typically differed by a factor of two in the rest."}, "notes": ["r²SCAN can give V, Cr or Mn moments that are too large, or that the real metal lacks, and may then make it far too soft. In one test, on ten metals in which a third or more of the atoms were of those elements and had at least 1 μB, three bulk moduli were 24 to 43% below the measured ones, and the rest within 18%.", "The values leave out spin–orbit coupling.", "The remaining notes are on the crystal's structure and ground state.", "r²SCAN puts grey tin, the reference for Sn, about 0.1 eV per atom too far below white tin, the metal (against the real difference in Mehl et al., arXiv:2010.07168). So a metal's formation energy can be about 0.1 eV too high for each Sn atom, as our fit to measured intermetallics also finds, with a wide scatter. That changes its energy above the hull only where elemental Sn is a competing phase.", "r²SCAN can give a metal moments that are too large, or that the real one lacks, and can choose the wrong order.", "r²SCAN's large moments on Mn made several metals' volumes over 5% too large in our tests."], "caution": "The crystal's structure or ground state is in some doubt; see the notes after the results.", "values": {"log_moment_slope_with_log_volume": 1.31, "hydrostatic_bulk_modulus_GPa": 68.2}, "structure": {"cell": {"a": 5.437, "c": 4.007}, "sites": [["Mn", "3f", 0.5, 0, 0], ["Sn", "1a", 0, 0, 0], ["Ge", "2d", "1/3", "2/3", 0.5]], "relaxed_in": "r²SCAN", "starting_structure": "a calculated one from the Open Quantum Materials Database"}, "ground_state": {"method": "r²SCAN", "program": "dft", "energy_above_hull_meV_per_atom": 82, "magnetic_order": "antiferromagnetic"}, "notes_on_the_results": {"notes": ["With 2% less and more volume (steps of 0.02 in ln V), and the shape and atoms relaxed, in the same magnetic order, the pressure changes by +1.35 and −1.37 GPa, which is a bulk modulus of 68.2 GPa. Each 1% of volume changes a by 0.39% and c by 0.22%.", "The integral of the spin density's size, which is 1.77 μB per atom, changes by −2.84% when squeezed and by +2.40% when stretched, so d ln m/d ln V is 1.31.", "The remaining notes are on the crystal's structure and ground state.", "In its magnetic order, a distortion strains the crystal by up to 0.5% and shifts atoms by up to 0.06 Å, which is averaged out in the structure that is given."]}, "run_times": {"this_property": ["r²SCAN relaxation in a fixed cell, 8 runs (12 atoms, 432 k-points, spin-polarised): from 33 s to 65 s (both of those: 2 steps) on 16 vCPUs, summing to 6.3 min."]}}